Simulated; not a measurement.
{"formula": "Hg2P2Se6", "space_group": "C2/c", "property": "point defect", "of": {"defect": "interstitial H"}, "method": {"name": "r²SCAN+rVV10 supercell at one k-point, searched from several starting structures in PBEsol, corrected for its size, and set against HSE06's band edges", "program": "VASP 6.6.1, with our DFT code for the band edges and the permittivity, and pydefect 0.10.1 for the correction", "known_error": "Hydrogen's levels were 0.07 eV from measured ones on average in eight semiconductors; formation energies were 0.5 eV off for Schottky and Frenkel pairs, nearly all in halides, and a like calculation of neutral oxygen vacancies was 0.8 eV off."}, "notes": ["Charges from +1 to −1 were calculated, in a supercell of 60 atoms whose images lie 11.4 Å apart. There, at one mean-value k-point, away from Γ, VASP relaxed 13 defect structures with PBEsol, and then, with r²SCAN+rVV10, the best at each charge that the defect held. A relaxation stops, often at its first step in the second functional, once it is predicted to gain under 4 meV more in the first or 8 meV in the second, and that gain is counted. One that runs out of steps may have up to 50 meV left. The size correction (after Kumagai and Oba) uses a static permittivity taken as 7.7 to 17.9 by axis. In our DFT code's perturbation theory with r²SCAN a polar vibration is too near zero in frequency to fix the permittivity, and that vibration is taken as real and very soft.", "H₂ is taken as no richer than at 1000 K and 1 bar, and all else is at 0 K.", "Only its likeliest places were calculated, so a lower one may have been missed. Only the nearest neighbours are listed, so longer bonds may be left out.", "The remaining notes are on the crystal's structure and ground state.", "The gap in r²SCAN+rVV10 is typically 20 to 30% too narrow, by our tests."], "values": {"host_band_gap_eV": 1.9, "stable_charges": [1, -1], "transition_levels": [{"charges": "+1/-1", "above_valence_band_eV": 1.28, "below_conduction_band_eV": 0.61}], "formation_energy_with_fermi_level_at_valence_band_top_eV": {"+1": 0.21, "-1": 2.78}, "formation_energy_with_fermi_level_in_mid_gap_eV": 1.16, "growth_for_these_energies": {"favours_the_defect": "most", "chemical_potentials_from_elements_at_0_K_eV": {"H": -0.71}, "in_equilibrium_with": ["H₂ gas at 1000 K and 1 bar"]}}, "structure": {"cell": {"a": 6.572, "b": 11.445, "c": 13.691, "beta": 98.28}, "sites": [["Hg", "8f", 0.1765, 0.0918, 0.4393], ["P", "8f", 0.206, 0.2339, 0.9168], ["Se", "8f", 0.1188, 0.4186, 0.1227], ["Se", "8f", 0.1279, 0.1996, 0.6124], ["Se", "8f", 0.2142, 0.1096, 0.1583]], "relaxed_in": "r²SCAN+rVV10", "starting_structure": "a measured one from the Crystallography Open Database"}, "ground_state": {"method": "r²SCAN+rVV10", "program": "our DFT code", "energy_above_hull_meV_per_atom": 0, "magnetic_order": "none"}, "notes_on_the_results": {"notes": ["Aligned by the mean electrostatic potential, HSE06's valence-band top lies 0.25 eV below r²SCAN+rVV10's, and its conduction-band bottom 0.24 eV above r²SCAN+rVV10's, whose gap is 1.40 eV with the supercell's settings. These values leave out spin–orbit coupling, which narrows the ground state's gap by 0.04 eV. Unless it is said below, a deep level stays put while those edges move, so its depth changes by that edge's shift.", "The level (+1/−1) takes more than one electron at once (negative U), and there the charge 0 lies 0.37 eV higher with its electron self-trapped (and its self-interaction taken out).", "At a charge of +1, it has 1 Se at 1.51 Å. At a charge of −1, it has 1 P at 1.39 Å, and one P atom has moved 1.0 Å towards it.", "The following capture's numbers are only for information, and aren't settled, since one of its two states is never stable. At a charge of 0 the defect can capture a hole from the valence-band top, which frees 1.65 eV. The atoms then move, by 10.9 amu^½ Å in mass-weighted distance, and give 0.84 eV to phonons, so the emission peaks at 0.81 eV. Of that relaxation, 0.10 eV is the correction for the cell's size, mostly for the ions' polarisation beyond it. The motion and its forces are only those within the cell. By the forces that set off that motion, the phonons' mean energy is 19 meV, and so the Huang–Rhys factor is 43. That makes the band 0.30 eV wide at half its height in the cold, and 0.50 eV at 300 K. The two states' parabolas cross 0.20 eV up, which is the classical barrier to capture without light. Any error in HSE06's gap passes into these energies. This capture is at the level (+1/0), 1.65 eV above the valence-band top and 0.25 eV below the conduction-band bottom. That isn't among the levels above, since the state at a charge of 0 misses being stable by 0.37 eV where it comes nearest. In that state the electron traps itself. 35% of its orbital is on one Se, with 21% on one P nearby. The Se's bond to H, of 1.51 Å, shortens by 0.03 Å, and its bond to P, of 2.24 Å, lengthens by 0.44 Å. The angle between those two bonds closes from 88° to 78°.", "With the Fermi level at the valence-band top, the formation energy is 1.86 eV at a charge of 0. By these runs that charge is never stable."]}, "run_times": {"this_property": ["Our DFT code, r²SCAN single point (20 atoms, 24 k-points): 17 s on 4 vCPUs (AMD EPYC).", "Our DFT code, r²SCAN single point (20 atoms, 105 k-points): 13 s on 16 vCPUs (AMD EPYC).", "Our DFT code, r²SCAN single point with band energies, 3 runs (20 atoms): from 7 s (45 k-points, bands at 4 k-points) to 27 s (24 k-points, bands at 67 k-points) on 16 vCPUs, summing to 53 s.", "Our DFT code, r²SCAN single point with band energies, 2 runs (20 atoms, 24 k-points): 19 s (bands at 5 k-points) and 24 s (bands at 8 k-points) on 4 vCPUs (AMD EPYC).", "Our DFT code, HSE06 single point with band energies (20 atoms, 30 k-points, bands at 4 k-points): 3.0 min on 32 vCPUs (Intel Xeon).", "Our DFT code, r²SCAN DFPT Γ-point phonons, permittivity and Born charges with their ground state (20 atoms, 50 k-points, further k-points of its own for the field's response): 1.8 min on 16 vCPUs (AMD EPYC).", "pydefect, finite-size charge corrections, 29 runs: 1 to 5 s each on 4 vCPUs, summing to 89 s.", "Its runs, timed or not, include those on the perfect crystal, and any on an element, but not those behind its hull of competing phases."]}}